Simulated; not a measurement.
{"formula": "Cs6WP4", "space_group": "P6_3mc", "property": "effective masses", "method": {"name": "r²SCAN+rVV10 without spin–orbit coupling or phonons, as the bare bands' conductivity masses, averaged over each edge's carriers at 300 K", "program": "The DFT code and BoltzTraP2 26.3.1"}, "notes": ["A carrier's mass is the harmonic mean over directions.", "The distance to the next band is the least at one k-point, among the states within 0.1 eV of the edge."], "caution": "Some of these results are doubtful; see the notes after them.", "structure": {"cell": {"a": 10.654, "c": 8.671}, "sites": [["Cs", "6c", 0.1454, 0.8546, 0], ["Cs", "6c", 0.4623, 0.5377, 0.3095], ["W", "2b", "1/3", "2/3", 0.7097], ["P", "2b", "1/3", "2/3", 0.9756], ["P", "6c", 0.2139, 0.7861, 0.6261]], "relaxed_in": "r²SCAN+rVV10", "starting_structure": "a calculated one from the Alexandria database"}, "values": {"electron_mass_mₑ": 3.7, "electron_masses_by_direction_mₑ": {"in the ab plane": 4.4, "along c": 2.7}, "electron_density_of_states_mass_mₑ": 4.9, "effective_density_of_conduction_states_at_300_K_per_cm3": 2.7e+20, "conduction_bottom_at": "K", "distance_to_the_next_conduction_band_eV": 0.17, "hole_mass_mₑ": 1.6, "hole_masses_by_direction_mₑ": {"in the ab plane": 1.8, "along c": 1.3}, "hole_density_of_states_mass_mₑ": 1.6, "effective_density_of_valence_states_at_300_K_per_cm3": 5e+19, "valence_top_at": "Γ", "distance_to_the_next_valence_band_eV": 0.27}, "ground_state": {"method": "r²SCAN+rVV10", "program": "dft", "energy_above_hull_meV_per_atom": 0, "magnetic_order": "none"}, "notes_on_the_results": {"notes": ["The gap of these bands, 0.60 eV, is well under HSE06's with spin–orbit coupling, 1.08, so their edges may be other states than the real ones, or have other shapes.", "The remaining notes are on the crystal's structure and ground state.", "At its size, the gap in r²SCAN+rVV10 is typically 20 to 40% too narrow, by our tests, and can be under half the real one."], "on_the_method": {"known_error": "We have no test on bands as narrow as its electrons', whose masses depend strongly on the functional, and whose real carriers often hop as small polarons."}}, "run_times": {"this_property": ["r²SCAN+rVV10 single point with band energies, 5 runs (22 atoms, 36 k-points): from 16 s (bands at 12 k-points) to 77 s (bands at 320 k-points) on 16 vCPUs (AMD EPYC), summing to 3.6 min.", "BoltzTraP2, band interpolation and Boltzmann transport (22 atoms, 6 bands, 110 irreducible k-points): 3 s on 4 vCPUs (AMD EPYC).", "Together these used 58 vCPU-minutes."]}}